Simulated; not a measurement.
{"formula": "LaY2AlN", "space_group": "P4/mmm", "property": "orbital make-up of the electronic states", "method": {"name": "r²SCAN, with Löwdin's projections of the states", "program": "our DFT code", "known_error": "In our tests on 61 crystals, our DFT code and VASP agreed within 0.05 eV on a centre and 1 point on a share nine times in ten, but another choice of orbitals often changes a share by 10 to 60% of itself, and typically moves a centre by 0.1 eV, or by 0.3 for an early metal's d and 0.7 for a metal's p."}, "notes": ["Our DFT code projects the states on free atoms' orbitals, made orthogonal by Löwdin's method, and our own script averages over energy, so counts and shares are approximate.", "A shell's centre is the mean energy of the middle 80% of its filled states, over all its element's atoms, and its marks are the means around their 10% and 90% points. Its count includes its share of the bonds, so a formally empty shell has one too.", "What a shell has below the lowest energy that is counted, as in the 2s bands of N, O and F, is left out, so its count can be short.", "Energies are from the Fermi level, and states are counted down to −12 eV. A shell may have gaps between its marks, so its centre is a mean and needn't be a level. Weight in a distant band can pull a mark far out, and the centre too.", "Densities of states are of both spins, and are converged to about 5%, except beside narrow peaks and in dips. Those at the Fermi level are averaged over about 0.1 eV, so beside a steep edge they take in its tail.", "The rest of the states lies in shells that aren't named, such as most elements' outer s, or in no orbital, as between the atoms. Most metals' empty p shells aren't projected on, so their neighbours' counts and shares take in part of that weight.", "The d shells of La and Y are wide enough to take in part of the neighbours' states, so their weight in the filled states and at the Fermi level can be too high.", "The f shell of La is empty in the free atom, so its count is mixed in from other states, and its weight in the filled states and at the Fermi level depends much on the projection."], "structure": {"cell": {"a": 4.816, "c": 5.044}, "sites": [["La", "1a", 0, 0, 0], ["Y", "2e", 0, 0.5, 0.5], ["Al", "1c", 0.5, 0.5, 0], ["N", "1b", 0, 0, 0.5]], "relaxed_in": "r²SCAN", "starting_structure": "a calculated one from the Alexandria database"}, "values": {"filled_shells": {"La 5d": {"electrons_per_atom": 2.1, "centre_eV": -2.11, "lower_mark_eV": -4.8, "upper_mark_eV": -0.4}, "La 4f": {"electrons_per_atom": 0.2, "centre_eV": -2.28, "lower_mark_eV": -4.2, "upper_mark_eV": -0.5}, "Y 4d": {"electrons_per_atom": 1.8, "centre_eV": -2.06, "lower_mark_eV": -4.7, "upper_mark_eV": -0.3}, "Al 3p": {"electrons_per_atom": 2.4, "centre_eV": -1.49, "lower_mark_eV": -2.5, "upper_mark_eV": -0.8}, "N 2p": {"electrons_per_atom": 4.0, "centre_eV": -3.62, "lower_mark_eV": -4.7, "upper_mark_eV": -2.4}}, "states_at_the_fermi_level_per_eV_per_atom": 0.41, "mean_states_per_eV_per_atom_in_ranges_from_the_fermi_level": {"−1.5 to 0 eV": 0.56, "−0.3 to 0 eV": 0.37, "0 to 0.3 eV": 0.45, "0 to 1.5 eV": 0.81}, "shares_at_the_fermi_level_percent": {"Y 4d": 61, "La 5d": 30, "La 4f": 2, "N 2p": 1, "Al 3p": 1, "the rest": 4}, "states_at_the_fermi_level_per_eV_per_atom_of_its_element": {"La 5d": 0.62, "La 4f": 0.05, "Y 4d": 0.63, "Al 3p": 0.02, "N 2p": 0.029}}, "ground_state": {"method": "r²SCAN", "program": "our DFT code", "energy_above_hull_meV_per_atom": 65, "magnetic_order": "none"}, "notes_on_the_results": {"notes": ["Within 1.5 eV of the Fermi level the density of states, per eV and atom and averaged over about 0.1 eV, is highest (1.50) at +1.20 eV. Within 1.5 eV of the Fermi level it is lowest (0.29) at −0.40 eV."]}, "run_times": {"this_property": ["Our DFT code, r²SCAN single point with density of states (5 atoms, 448 k-points, 2,548-point k-mesh for the density of states): 27 s on 4 vCPUs (AMD EPYC)."]}}